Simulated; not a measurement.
{"formula": "Bi5Al3Cl12", "space_group": "R-3c", "property": "band gap under pressure", "method": {"name": "r²SCAN+rVV10, from cells of slightly less and more volume with the shape and atoms relaxed, at 0 K", "program": "dft", "known_error": "In our tests of r²SCAN on nine mostly stiff crystals without moments, the gap's dE/d ln V was on average 1.0 eV from the measured one and its dE/dP 7 meV per GPa, though a soft crystal's error per GPa can be many times that."}, "notes": ["The slopes leave out spin–orbit coupling, which can change them.", "The remaining notes are on the crystal's structure and ground state.", "Without spin–orbit coupling, the gap in r²SCAN+rVV10 of a compound of Pb, Bi or Po can be far wider than the real one, as it is in PbTe and Bi₂Te₃.", "With spin–orbit coupling a gap in r²SCAN+rVV10 is usually too narrow, so it needn't be nearer the real one than the gap without."], "caution": "Some of these results are doubtful; see the notes after them.", "values": {"gap_slope_with_pressure_meV_per_GPa": -18.5, "gap_slope_with_log_volume_eV": 0.37, "least_direct_gap_slope_with_log_volume_eV": -0.06, "hydrostatic_bulk_modulus_GPa": 20.1}, "structure": {"cell": {"a": 11.74, "c": 29.871}, "sites": [["Bi", "12c", 0, 0, 0.1711], ["Bi", "18e", 0.1606, 0, 0.25], ["Al", "18e", 0.5258, 0, 0.25], ["Cl", "36f", 0.0037, 0.4235, 0.1912], ["Cl", "36f", 0.0527, 0.216, 0.4103]], "relaxed_in": "r²SCAN+rVV10", "starting_structure": "a measured one from the Crystallography Open Database"}, "ground_state": {"method": "r²SCAN+rVV10", "program": "dft", "energy_above_hull_meV_per_atom": 16, "band_gap_eV": 2.04, "band_gap_with_spin_orbit_eV": 1.64, "magnetic_order": "none"}, "notes_on_the_results": {"notes": ["With 2% less and more volume (steps of 0.02 in ln V), and the shape and atoms relaxed, the pressure changes by +0.43 and −0.38 GPa, which is a bulk modulus of 20.1 GPa. Each 1% of volume changes a by 0.31% and c by 0.38%.", "The r²SCAN+rVV10 gap changes by −8 meV when squeezed and by +7 meV when stretched, so dE/d ln V is 0.37 eV and dE/dP is −18.5 meV per GPa.", "The least direct gap changes by +1 meV when squeezed and by −1 meV when stretched, so its dE/d ln V is −0.06 eV and its dE/dP is 2.9 meV per GPa.", "A slope of under 1 eV in the volume is within the method's error, so even its sign is unsure.", "The remaining notes are on the crystal's structure and ground state.", "The ground state's band edges weren't searched for again with spin–orbit coupling, so its gap with that may be too wide."]}, "run_times": {"this_property": ["r²SCAN+rVV10 relaxation in a fixed cell, 5 runs (40 atoms, 50 k-points): from 19 s (3 steps) to 64 s (6 steps) on 16 vCPUs, summing to 3.3 min.", "r²SCAN+rVV10 single point with band energies, 3 runs (40 atoms, 2×2×2 k-mesh): from 7 s (bands at 9 k-points) to 17 s (bands at 10 k-points) on 16 vCPUs, summing to 37 s.", "Together these used 62 vCPU-minutes."]}}